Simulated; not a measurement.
{"formula": "SrIrGeSi2", "space_group": "I4mm", "property": "Mössbauer parameters", "of": {"nucleus": "193Ir"}, "method": {"name": "r²SCAN", "program": "dft", "known_error": "These runs use's own PAW data, which differ from the ground state's."}, "notes": ["Spin–orbit coupling is left out, which can move the gradients at and beside Ir. In our tests it moved some heavy elements' by next to nothing, and Bi's in Bi₂Se₃ by over half."], "values": {"sites": {"Ir": {"isomer_shift_mm_per_s": 0.64, "quadrupole_splitting_mm_per_s": -0.27, "Vzz_1e21_V_per_m2": -1.76, "asymmetry": 0, "Vzz_axis": "along c (towards a neighbouring Ge)"}}}, "structure": {"cell": {"a": 4.314, "c": 10.127}, "sites": [["Sr", "2a", 0, 0, 0], ["Ir", "2a", 0, 0, 0.3449], ["Ge", "2a", 0, 0, 0.5902], ["Si", "4b", 0, 0.5, 0.2449]], "relaxed_in": "r²SCAN", "starting_structure": "a calculated one from the Open Quantum Materials Database"}, "ground_state": {"method": "r²SCAN", "program": "dft", "energy_above_hull_meV_per_atom": 32, "magnetic_order": "none"}, "notes_on_the_results": {"notes": ["The parameters are for atoms at rest. Velocities are for the γ ray of 73 keV. The splitting has the sign of eQVzz, for the ground level's tabulated quadrupole moment Q of +751 mb (Stone, IAEA, INDC(NDS)-0833, 2021).", "By Löwdin's projections in the DFT code, Ir's d orbitals hold 8.13 electrons, and dxy + dx²−y² − (dxz + dyz)/2 − dz² is −0.06, with z along the axis of Vzz. These counts move charge from anions to cations, so they compare only between sites with like neighbours, and to about 0.03 electron. A positive imbalance makes Vzz more positive, but uneven p orbitals, which aren't counted, often outweigh it.", "The isomer shift is against Ir metal, from the density at the nucleus by a straight line that is fitted to the measured shifts of 7 sites. So few sites make the known error itself unsure, and five of them are complex ions, which we calculated in salts of our own choice."]}, "run_times": {"this_property": ["r²SCAN single point with electric field gradients (5 atoms, 4,096 k-points): 41 s on 4 vCPUs (Intel Xeon).", "r²SCAN single point with electric field gradients on a coarser k-mesh as a check (5 atoms, 2,025 k-points): 14 s on 4 vCPUs (Intel Xeon).", "r²SCAN single point (5 atoms, 972 k-points): 15 s on 4 vCPUs (AMD EPYC).", "Together these used 4.7 vCPU-minutes."]}}